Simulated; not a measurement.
{"formula": "TbZn2PN4", "space_group": "I-42m", "property": "Bader charges", "method": {"name": "r²SCAN, with Bader's analysis of the density", "program": "our DFT code", "known_error": "In our tests on ten compounds of lanthanides with 4f in the core, our DFT code's charge on the lanthanide was 0.03 to 0.08 e higher than VASP's, and no other element's differed by more."}, "notes": ["A Bader charge is not an oxidation state: in a salt it's usually smaller, and in an alloy it also counts how the atoms share the space.", "Our own script averages the atoms' charges, and gives any maximum of the density on a bond between two like atoms of a non-metal or metalloid to those atoms.", "The remaining notes are on the crystal's structure and ground state.", "Tb is calculated as trivalent, with its 4f electrons held in the core, so their moment and levels are left out. Its PAW file is pslibrary's, regenerated with an added f projector that was set by agreement with VASP.", "The gap in r²SCAN is usually too narrow, but the 4f levels that are left out, above all Pr's and Tb's, can really lie inside a wide gap, and make the real one narrower still."], "structure": {"cell": {"a": 5.098, "c": 6.935}, "sites": [["Tb", "2a", 0, 0, 0], ["Zn", "4d", 0, 0.5, 0.25], ["P", "2b", 0, 0, 0.5], ["N", "8i", 0.1919, 0.1919, 0.3693]], "relaxed_in": "r²SCAN", "starting_structure": "a calculated one from the Alexandria database"}, "values": {"mean_charges_e": {"Tb": 2.03, "Zn": 1.07, "P": 3.54, "N": -1.93}, "mean_basin_volumes_Å3": {"Tb": 14.3, "Zn": 10.1, "P": 3.5, "N": 13.0}}, "ground_state": {"method": "r²SCAN", "program": "our DFT code", "energy_above_hull_meV_per_atom": 0, "magnetic_order_without_4f_moments": "none"}, "run_times": {"this_property": ["Our DFT code, r²SCAN single point with Bader charges (8 atoms, 432 k-points): 26 s on 4 vCPUs (Intel Xeon)."]}}